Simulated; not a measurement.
{"material": "amorphous SiO₂/largely crystalline HfO₂ with an oxide layer of 50% Gd and 50% Ho", "family": "dipole layers between amorphous silica and largely crystalline hafnia", "design": {"dopant": "Ho", "codopant": "Gd", "share": 50}, "added_cations_1e14_per_cm2": {"Gd": 3.63, "Ho": 3.63}, "method": "Learned potentials made this structure. NEP89 quenched the two films, and PET-MAD relaxed them, and then, with every mass set to 25 u, melted the middle of the stack at 5000 K, held it at 3200 K for 4.5 ps, cooled it to 1400 K in 9 ps and then to 100 K, and relaxed it. r²SCAN in VASP at 420 eV (PAW, Γ point, dipole correction) then relaxed it for up to 12 steps, towards 0.12 eV/Å. Atoms tagged 0 stayed where the potentials put them, and those tagged 2 moved as one body. A threshold shift is the vacuum step of a blank, which is the same stack with a layer of HfO₂, less this stack's. The learned potential is poor for open 4f shells, so it melted Y in place of Gd, and only the DFT relaxation tells the two apart. There Gd is trivalent, with its 4f electrons held in the core, so their levels are left out of the gap. The learned potential is poor for open 4f shells, so it melted Y in place of Ho, and only the DFT relaxation tells the two apart. There Ho is trivalent, with its 4f electrons held in the core, so their levels are left out of the gap. Our DFT code has no PAW file of Eu, Gd or Yb with 4f in the core, so VASP calculated these cells. The undoped ones are our DFT code's.", "check_against_measurements": "This method missed its check: for six elements, differences between mean shifts were 0.32 V off, where 0.25 was allowed and predicting no change gives 0.44. That supports a large change's direction, and not its size. The other quantities are unchecked. Measured with Gd alone, in other stacks: about −0.35 V from a cap of unknown dose, though +0.11 V without the gate's silicon overlayer (Caraveo-Frescas et al., Applied Physics Letters, 2012). No measured shift was compared for Ho.", "limits": "There is no silicon channel, gate metal or fixed charge, and the layer was put at the interface by hand. The potentials have no explicit long-range electrostatics. PET-MAD's energies favour large dipoles more than r²SCAN's do, so it probably exaggerates differences between layers. The slab's free faces can set its gap. The melt's height is fixed by an assumed volume for each oxide, which the added thickness mostly repeats.", "note": "This is one small glass. Its step scatters from glass to glass by 0.6 to 1.2 V, depending on the layer, so only the mean of many is a prediction. A state's shares are of its weight inside VASP's PAW spheres, and another division would give other shares.", "caution": "Some of these results are doubtful; see the notes after them.", "zero_of_the_shifts": "The blank only adds HfO₂ to HfO₂, which should shift nothing, yet its vacuum step lies 0.26 ± 0.05 V from that of the stack with no layer, for an unknown cause. So the zero of these shifts is unsure by about that much, and those from the blank were mostly more negative than the measured ones.", "threshold_shift_of_all_cells_V": {"mean": -0.358, "standard_error": 0.07, "cells": 127, "mean_from_the_stack_with_no_layer": -0.099}, "r2SCAN": {"vacuum_step_hafnia_less_silica_eV": -2.303, "slab_gap_eV": 3.817, "highest_filled_state_shares": {"O": 0.97, "Si": 0.01, "Hf": 0.0, "Ho": 0.02, "Gd": 0.0}, "lowest_empty_state_shares": {"O": 0.19, "Si": 0.01, "Hf": 0.53, "Ho": 0.07, "Gd": 0.19}, "threshold_shift_V": 0.803, "largest_force_left_eV_per_angstrom": 0.224, "dopants": {"Gd": {"effective_coordination_number": 5.62, "oxygen_bond_angstrom": 2.31, "share_of_its_oxygens_on_Si": 0.48, "share_of_its_oxygens_on_Hf": 0.52}, "Ho": {"effective_coordination_number": 5.34, "oxygen_bond_angstrom": 2.251, "share_of_its_oxygens_on_Si": 0.5, "share_of_its_oxygens_on_Hf": 0.5}}, "Si_O_Si_bridges": 42, "oxygens_on_one_Si": 13, "O_O_bonds": 0}, "structure_from_the_learned_potentials": {"cell_angstrom": [10.5, 10.5, 29.0], "elements": "O Si O O O O Si O O O Si O O O Si O O Si O Si O Si O O O Si O Si Si O Si Si O O O O Si O O O O O Si O O O O O Si Si Si Si O O O O O O O O Si O O Si Si Si O O Si O Si O O Hf O Hf Hf Hf Hf O Hf O Hf Hf O O Hf O Hf O Hf O Hf O O Hf O O O Hf O Hf O O O O O O O O O O Hf O O O O O O O O O O O Hf Hf Hf O Hf O O Hf O O O O Hf O Hf O Hf O O O Ho O Gd O O O O Gd O Gd Ho Gd O Ho Ho O O O O O", "tags": "01010000100110100100010101110100001000111101111011010101101111101001001111221122122112121211222211111221222112212122211112221221111212111222212111111111111111111111", "positions_angstrom": [[2.121, 7.28, 5.079], [6.57, 8.503, 9.781], [10.264, 1.556, 7.814], [3.148, 3.416, 11.221], [2.691, 8.242, 7.568], [8.355, 8.876, 6.633], [4.831, 10.38, 5.962], [0.05, 10.174, 5.853], [6.231, 9.901, 10.573], [6.27, 8.581, 8.201], [0.687, 0.964, 6.59], [2.165, 9.146, 11.48], [1.3, 2.286, 9.754], [10.127, 7.461, 5.45], [1.402, 7.736, 11.311], [0.096, 8.623, 7.865], [5.405, 4.219, 6.228], [5.199, 5.767, 10.06], [1.073, 3.748, 7.418], [0.381, 2.865, 8.573], [3.674, 9.359, 5.384], [9.934, 4.472, 10.746], [3.021, 3.514, 5.555], [9.141, 5.883, 10.588], [0.8, 4.905, 5.095], [6.844, 4.099, 15.076], [7.316, 9.648, 16.171], [2.525, 4.958, 11.646], [0.868, 6.426, 5.662], [3.723, 5.695, 10.739], [1.425, 3.586, 5.843], [3.498, 0.993, 8.185], [4.831, 1.484, 5.488], [4.603, 10.494, 7.555], [3.477, 1.01, 9.797], [6.742, 6.724, 6.471], [9.913, 8.779, 6.403], [4.023, 2.496, 7.787], [3.806, 7.992, 15.659], [0.851, 4.526, 15.549], [8.157, 8.246, 10.047], [9.178, 3.572, 11.812], [6.857, 8.356, 6.715], [5.643, 7.327, 10.379], [2.732, 4.658, 13.354], [9.788, 3.805, 9.266], [6.168, 4.734, 10.767], [1.055, 6.288, 7.281], [2.3, 4.16, 14.883], [7.498, 8.161, 13.692], [1.317, 7.613, 8.171], [8.886, 7.338, 11.18], [0.813, 2.128, 5.44], [10.312, 7.95, 11.663], [2.126, 0.716, 7.332], [10.054, 1.958, 18.031], [4.428, 10.14, 12.498], [6.137, 9.443, 5.719], [6.93, 9.665, 13.194], [1.463, 7.331, 9.735], [2.788, 10.218, 12.497], [0.989, 4.76, 11.113], [6.064, 4.94, 13.933], [5.452, 5.758, 6.842], [5.958, 10.442, 12.063], [3.242, 7.932, 6.05], [4.287, 6.706, 6.235], [7.7, 4.844, 16.252], [4.372, 2.923, 6.244], [5.309, 5.519, 8.448], [2.554, 2.03, 10.724], [7.776, 7.237, 12.394], [2.736, 9.608, 18.243], [7.805, 5.648, 18.282], [2.606, 3.367, 21.9], [4.356, 4.782, 22.386], [4.333, 5.774, 18.652], [5.665, 8.591, 16.458], [4.356, 10.029, 22.4], [6.11, 5.894, 22.106], [6.159, 8.349, 19.884], [9.604, 3.364, 21.904], [0.856, 4.779, 22.386], [2.558, 8.277, 19.792], [8.537, 1.352, 16.132], [2.605, 0.642, 22.104], [9.522, 8.356, 19.778], [4.354, 8.655, 23.871], [2.746, 9.68, 15.89], [7.852, 3.406, 23.859], [0.897, 0.47, 18.513], [2.349, 9.908, 14.015], [9.606, 2.113, 23.488], [2.605, 8.615, 21.916], [4.352, 3.41, 23.857], [0.857, 10.027, 22.4], [6.235, 7.638, 14.633], [7.804, 7.157, 19.738], [2.728, 6.929, 18.208], [9.688, 3.114, 19.746], [9.582, 9.796, 18.37], [7.858, 4.779, 22.39], [0.855, 6.213, 23.917], [5.953, 7.044, 17.799], [4.356, 0.97, 23.916], [6.103, 3.369, 21.902], [6.103, 8.617, 21.916], [0.915, 9.74, 20.196], [4.505, 0.036, 16.356], [0.856, 0.969, 23.918], [0.858, 3.408, 23.857], [5.873, 2.861, 15.535], [2.606, 7.36, 23.496], [4.352, 4.529, 20.287], [7.861, 6.213, 23.92], [9.606, 0.636, 22.109], [6.108, 0.642, 22.106], [0.74, 7.254, 19.819], [3.56, 4.988, 15.663], [5.963, 4.502, 18.267], [0.877, 10.05, 16.516], [9.607, 5.892, 22.102], [9.604, 8.613, 21.915], [4.356, 6.214, 23.915], [6.116, 3.114, 19.79], [7.854, 10.027, 22.402], [6.106, 2.117, 23.487], [7.837, 4.561, 20.12], [2.592, 3.062, 19.845], [7.897, 2.068, 19.788], [0.882, 4.469, 20.129], [2.607, 2.118, 23.486], [5.924, 9.604, 18.329], [2.604, 5.894, 22.101], [7.799, 9.669, 20.277], [4.335, 1.966, 20.134], [4.342, 0.448, 18.72], [7.856, 0.968, 23.921], [9.607, 7.36, 23.496], [0.856, 8.655, 23.871], [6.108, 7.362, 23.497], [8.009, 3.211, 14.312], [7.851, 8.654, 23.873], [9.496, 4.443, 18.124], [0.898, 5.727, 18.227], [0.914, 1.91, 20.074], [7.795, 0.633, 18.146], [5.8, 1.8, 18.134], [4.429, 7.206, 20.066], [6.388, 1.454, 12.448], [4.327, 9.72, 20.317], [4.292, 6.32, 14.083], [2.24, 1.161, 12.053], [6.996, 1.065, 14.764], [9.559, 3.283, 16.117], [9.492, 8.892, 16.308], [2.698, 1.638, 18.145], [7.122, 3.574, 12.162], [4.059, 2.922, 16.697], [9.423, 7.117, 17.743], [8.903, 8.33, 14.405], [2.172, 6.669, 12.264], [2.608, 2.606, 15.192], [2.888, 4.283, 18.209]]}, "structure_after_r2SCAN": {"cell_angstrom": [10.5, 10.5, 29.0], "elements": "O Si O O O O Si O O O Si O O O Si O O Si O Si O Si O O O Si O Si Si O Si Si O O O O Si O O O O O Si O O O O O Si Si Si Si O O O O O O O O Si O O Si Si Si O O Si O Si O O Hf O Hf Hf Hf Hf O Hf O Hf Hf O O Hf O Hf O Hf O Hf O O Hf O O O Hf O Hf O O O O O O O O O O Hf O O O O O O O O O O O Hf Hf Hf O Hf O O Hf O O O O Hf O Hf O Hf O O O Ho O Gd O O O O Gd O Gd Ho Gd O Ho Ho O O O O O", "tags": "01010000100110100100010101110100001000111101111011010101101111101001001111221122122112121211222211111221222112212122211112221221111212111222212111111111111111111111", "positions_angstrom": [[2.121, 7.28, 5.079], [6.566, 8.498, 9.766], [10.264, 1.556, 7.814], [3.118, 3.39, 11.238], [2.691, 8.242, 7.568], [8.355, 8.876, 6.633], [4.831, 10.38, 5.962], [0.05, 10.174, 5.853], [6.158, 9.89, 10.519], [6.27, 8.581, 8.201], [0.687, 0.964, 6.59], [2.174, 9.111, 11.464], [1.282, 2.28, 9.761], [10.127, 7.461, 5.45], [1.4, 7.708, 11.298], [0.096, 8.623, 7.865], [5.405, 4.219, 6.228], [5.253, 5.732, 10.07], [1.073, 3.748, 7.418], [0.381, 2.865, 8.573], [3.674, 9.359, 5.384], [9.926, 4.518, 10.682], [3.021, 3.514, 5.555], [9.188, 5.935, 10.406], [0.8, 4.905, 5.095], [6.827, 3.969, 15.009], [7.321, 9.452, 16.115], [2.494, 4.928, 11.643], [0.868, 6.426, 5.662], [3.827, 5.641, 10.882], [1.425, 3.586, 5.843], [3.498, 0.993, 8.185], [4.831, 1.484, 5.488], [4.603, 10.494, 7.555], [3.468, 1.004, 9.802], [6.742, 6.724, 6.471], [9.913, 8.779, 6.403], [4.023, 2.496, 7.787], [3.797, 7.864, 15.56], [0.837, 4.5, 15.682], [8.159, 8.312, 10.054], [9.176, 3.705, 11.825], [6.857, 8.356, 6.715], [5.682, 7.295, 10.383], [2.559, 4.589, 13.36], [9.748, 3.758, 9.258], [6.259, 4.689, 10.719], [1.055, 6.288, 7.281], [2.235, 4.099, 14.905], [7.463, 8.044, 13.583], [1.317, 7.613, 8.171], [8.894, 7.329, 11.112], [0.813, 2.128, 5.44], [10.312, 7.916, 11.656], [2.126, 0.716, 7.332], [10.039, 1.759, 17.956], [4.406, 10.151, 12.495], [6.137, 9.443, 5.719], [6.881, 9.544, 13.104], [1.48, 7.308, 9.729], [2.77, 10.194, 12.478], [0.994, 4.784, 11.01], [6.07, 4.819, 13.858], [5.452, 5.758, 6.842], [5.93, 10.399, 12.015], [3.242, 7.932, 6.05], [4.287, 6.706, 6.235], [7.69, 4.698, 16.189], [4.372, 2.923, 6.244], [5.309, 5.519, 8.448], [2.531, 2.006, 10.723], [7.768, 7.114, 12.298], [2.758, 9.414, 18.134], [7.787, 5.449, 18.207], [2.588, 3.14, 21.772], [4.338, 4.555, 22.258], [4.307, 5.588, 18.525], [5.655, 8.424, 16.364], [4.338, 9.802, 22.272], [6.092, 5.667, 21.978], [6.128, 8.151, 19.765], [9.587, 3.137, 21.776], [0.838, 4.552, 22.258], [2.538, 8.078, 19.673], [8.52, 1.204, 16.06], [2.588, 0.415, 21.976], [9.499, 8.118, 19.661], [4.337, 8.428, 23.743], [2.756, 9.54, 15.837], [7.834, 3.179, 23.731], [0.877, 0.276, 18.431], [2.334, 9.858, 13.991], [9.589, 1.886, 23.36], [2.587, 8.388, 21.788], [4.334, 3.183, 23.729], [0.839, 9.8, 22.272], [6.211, 7.515, 14.529], [7.766, 6.96, 19.633], [2.69, 6.728, 18.103], [9.674, 2.911, 19.644], [9.606, 9.585, 18.3], [7.84, 4.552, 22.262], [0.838, 5.986, 23.789], [5.924, 6.873, 17.681], [4.338, 0.744, 23.788], [6.085, 3.142, 21.774], [6.086, 8.39, 21.788], [0.938, 9.537, 20.093], [4.52, -0.105, 16.248], [0.839, 0.742, 23.79], [0.841, 3.181, 23.729], [5.825, 2.763, 15.478], [2.588, 7.133, 23.367], [4.325, 4.337, 20.167], [7.844, 5.986, 23.792], [9.588, 0.409, 21.98], [6.09, 0.415, 21.978], [0.725, 7.057, 19.699], [3.58, 4.856, 15.612], [5.951, 4.333, 18.182], [0.885, 9.891, 16.459], [9.589, 5.665, 21.974], [9.586, 8.386, 21.787], [4.338, 5.988, 23.787], [6.087, 2.93, 19.676], [7.837, 9.8, 22.274], [6.088, 1.89, 23.359], [7.814, 4.372, 20.032], [2.57, 2.86, 19.733], [7.876, 1.906, 19.694], [0.864, 4.263, 20.006], [2.589, 1.891, 23.358], [5.88, 9.416, 18.229], [2.587, 5.667, 21.973], [7.775, 9.453, 20.159], [4.312, 1.776, 20.036], [4.33, 0.271, 18.637], [7.838, 0.741, 23.793], [9.59, 7.133, 23.367], [0.838, 8.428, 23.743], [6.09, 7.136, 23.369], [7.989, 3.065, 14.27], [7.833, 8.427, 23.745], [9.458, 4.236, 18.04], [0.878, 5.508, 18.104], [0.899, 1.71, 19.985], [7.79, 0.425, 18.072], [5.771, 1.626, 18.046], [4.407, 7.012, 19.935], [6.418, 1.392, 12.409], [4.316, 9.522, 20.212], [4.256, 6.202, 13.945], [2.195, 1.13, 12.045], [6.923, 0.915, 14.727], [9.521, 3.122, 16.059], [9.513, 8.673, 16.196], [2.679, 1.442, 18.061], [7.14, 3.494, 12.115], [4.016, 2.756, 16.612], [9.413, 6.91, 17.692], [8.876, 8.213, 14.278], [2.168, 6.637, 12.255], [2.492, 2.527, 15.181], [2.878, 4.084, 18.109]]}, "notes_on_the_results": {"known_limit": "Where our DFT code holds a lanthanide's 4f shell in the core, it uses pslibrary's PAW files with an added f projector. That projector was set by agreement with VASP, so a repeat in VASP isn't wholly independent. "}, "run_times": ["melt and quench of 2 cells with the learned potential PET-MAD, 64 runs (164 atoms): 2,110 to 5,670 s each on 4 vCPUs (AMD EPYC, Intel Xeon).", "r²SCAN relaxation in VASP, 128 runs (164 atoms): 1,532 to 10,243 s each on 16 vCPUs (AMD EPYC, Intel Xeon).", "HSE06 single point in VASP, 4 runs (164 atoms): 1,679 to 2,540 s each on 16 vCPUs (AMD EPYC, Intel Xeon)."]}